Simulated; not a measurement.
{"formula": "Ga2O3", "space_group": "C2/m", "property": "point defect", "of": {"defect": "Y on Ga's site", "site": ["Ga", "4i", 0.3413, 0, 0.1855]}, "method": {"name": "r²SCAN supercell at one k-point, searched from several starting structures in PBEsol, corrected for its size, and set against HSE06's band edges, with the energies of the states that are stable or nearly so from a larger supercell of 160 atoms", "program": "VASP 6.6.1, with our DFT code for the band edges and the permittivity, and pydefect 0.10.1 for the correction", "known_error": "This sort of defect wasn't checked systematically, but donors' levels deeper than 0.1 eV were 0.4 eV from measured ones on average, and anion vacancies' 0.6 eV; formation energies were 0.5 eV off for Schottky and Frenkel pairs, nearly all in halides, and a like calculation of neutral oxygen vacancies was 0.8 eV off; those tests had no larger supercell."}, "notes": ["O₂ is taken as no richer than at 1000 K and 1 bar, and all else is at 0 K.", "An electron that might trap itself beside it wasn't sought. Only the nearest neighbours are listed, so longer bonds may be left out. An element's sites are numbered in the order in which the structure lists them. HSE06 often makes so wide a gap too narrow, by a few tenths of an eV or, in the widest, by over 2 eV, so levels may lie further from one edge or both than is given, and one just inside the true gap may be missed. The edges' error also passes into the formation energies of charged states, and of those with a shallow or localised carrier.", "The remaining notes are on the crystal's structure and ground state.", "The gap in r²SCAN is typically 20 to 30% too narrow, by our tests."], "caution": "Some of these results are doubtful; see the notes after them.", "structure": {"cell": {"a": 12.255, "b": 3.039, "c": 5.808, "beta": 103.81}, "sites": [["Ga", "4i", 0.0905, 0, 0.2948], ["Ga", "4i", 0.3413, 0, 0.1855], ["O", "4i", 0.1642, 0, 0.6092], ["O", "4i", 0.1733, 0, 0.0635], ["O", "4i", 0.4963, 0, 0.7562]], "relaxed_in": "r²SCAN", "starting_structure": "a measured one from the Crystallography Open Database"}, "values": {"host_band_gap_eV": 4.18, "stable_charges": [0], "transition_levels": [], "formation_energy_with_fermi_level_at_valence_band_top_eV": {"0": 1.39}, "formation_energy_with_fermi_level_in_mid_gap_eV": 1.39, "growth_for_these_energies": {"favours_the_defect": "most", "chemical_potentials_from_elements_at_0_K_eV": {"Y": -5.07, "Ga": -0.18}, "in_equilibrium_with": ["solid Y₃Ga₅O₁₂ from the Materials Project"]}}, "ground_state": {"method": "r²SCAN", "program": "our DFT code", "energy_above_hull_meV_per_atom": 0, "magnetic_order": "none"}, "notes_on_the_results": {"notes": ["Charges from +2 to −2 were calculated, in a supercell of 80 atoms whose images lie 9.5 Å apart. There, at one mean-value k-point, away from Γ, VASP relaxed 60 defect structures with PBEsol, and then, with r²SCAN, the best at each charge that the defect held. A relaxation stops, often at its first step in the second functional, once it is predicted to gain under 4 meV more in the first or 8 meV in the second, and that gain is counted. One that runs out of steps may have up to 50 meV left. The size correction (after Kumagai and Oba) uses a static permittivity of 10.0 to 12.4 by axis. Each of two sites of Ga had its own search through the charges. The numbers here are for the site Ga2, on which the defect costs least in r²SCAN, to within 0.1 eV, in mid-gap.", "Aligned by the mean electrostatic potential, HSE06's valence-band top lies 0.85 eV below r²SCAN's, and its conduction-band bottom 0.33 eV above r²SCAN's, whose gap is 3.00 eV with the supercell's settings. Unless it is said below, a deep level stays put while those edges move, so its depth changes by that edge's shift.", "With r²SCAN, VASP also relaxed the states that are stable or nearly so in a larger supercell, of 160 atoms whose images lie 12.2 Å apart, and corrected them likewise. That changed their energies by −0.02 eV at +1 with the hole trapped, −0.01 eV at +1 with the hole trapped in another way and −0.03 eV at 0. The results include those changes, while the structures, the relaxation that follows a capture and any other state's energy are the first cell's. Counting from the valence-band top, the first cell alone gave (+1/0) at 0.69 eV. Not all of that is settled.", "At a charge of 0, it has 6 O at 2.15 to 2.31 Å, where Ga had 6 O at 1.94 to 2.08 Å. At a charge of +1 the defect has the localised hole. It is shared by two O, which close from 2.78 to 2.36 Å and hold 48% and 36% of its orbital.", "The following capture's numbers are only for information, and aren't settled, since the energy of one of its two charges isn't. At a charge of +1 the defect can capture an electron from the conduction-band bottom, which frees 3.50 eV. The atoms then move, by 2.2 amu^½ Å in mass-weighted distance, and give 1.18 eV to phonons, so the emission peaks at 2.32 eV. Of that relaxation, 0.33 eV is the correction for the cell's size, mostly for the ions' polarisation beyond it. The motion and its forces are only those within the cell. By the forces that set off that motion, the phonons' mean energy is 57 meV, and so the Huang–Rhys factor is 21. That makes the band 0.61 eV wide at half its height in the cold, and 0.68 eV at 300 K. The two states' parabolas cross 1.1 eV up, which is the classical barrier to capture without light. Any error in HSE06's gap passes into these energies.", "The levels on the other site are only for information, and are from r²SCAN's energies in the first supercell, counted from HSE06's valence-band top. On Ga1 it costs 0.83 eV more in mid-gap, and has (+1/0) at 0.84 eV.", "A hole traps itself beside it by 0.68 eV, and in the perfect crystal by 0.67 eV, so the defect hardly binds it, and the energy and levels at a charge of +1 aren't counted.", "These numbers aren't settled, and are only for information. With the Fermi level at the valence-band top, the formation energy came out at 1.76 eV at a charge of +2 and 0.71 eV at +1. A localised carrier's energy is from an orbital of the distorted cell without it, and moves with its band edge from r²SCAN to HSE06. Counted from the valence-band top, the runs put the level (+1/0) at 0.68 eV.", "This defect has settled charges or levels only in r²SCAN, so no other functional confirms them. The defect wasn't calculated in DD-RSH-CAM.", "Across a series of dopants on Ga's site in this crystal, r²SCAN and HSE06 agree on the trend of the levels that both give as values. Among 8 dopants, 25 pairs of those levels have the same charges and lie at least 5% of the gap apart in some functional, and both put 25 of these pairs in the same order. That leaves out any level that one of them doesn't settle, on which they may agree less. On whether a dopant can turn positive, negative, both or neither anywhere in the gap, they agree for 9 of the 10 whose stable charges both give. DD-RSH-CAM has too few of those levels to be compared."]}, "run_times": {"this_property": ["Our DFT code, r²SCAN single point (10 atoms, 96 k-points): 14 s on 4 vCPUs (Intel Xeon).", "Our DFT code, HSE06 single point with band energies (10 atoms, 72 k-points, bands at 5 k-points): 32 s on 16 vCPUs (Intel Xeon).", "Our DFT code, r²SCAN single point with band energies (10 atoms, 200 k-points, bands at 4 k-points): 5 s on 4 vCPUs (Intel Xeon).", "Our DFT code, r²SCAN DFPT Γ-point phonons, permittivity and Born charges with their ground state (10 atoms, 96 k-points, further k-points of its own for the field's response): 20 s on 16 vCPUs (Intel Xeon).", "pydefect, finite-size charge corrections, 67 runs: 1 to 4 s each on 4 vCPUs, summing to 2.5 min.", "Its runs, timed or not, include those on the perfect crystal, and any on an element, but not those behind its hull of competing phases."]}}